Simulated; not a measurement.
{"formula": "C15H9F5N2O2SSe", "space_group": "P-1", "property": "Bader charges", "method": {"name": "r²SCAN+rVV10, with Bader's analysis of the density", "program": "our DFT code", "known_error": "In our tests on over 100 crystals, our DFT code's and VASP's mean charges of an element differed by 0.01 e in the median, and by about 0.3 e at most, in perchlorates, where our DFT code's match a calculation with all the electrons."}, "notes": ["Sites are numbered by element in the order of the structure's list, and are given only where an element's atoms differ by 0.05 e or more.", "A Bader charge is not an oxidation state: in a salt it's usually smaller, and in an alloy it also counts how the atoms share the space.", "Our own script averages the atoms' charges, and gives any maximum of the density on a bond between two like atoms of a non-metal or metalloid to those atoms."], "caution": "The crystal's structure or ground state is in some doubt; see the notes after the results.", "structure": {"cell": {"a": 7.765, "b": 10.314, "c": 11.209, "alpha": 109.59, "beta": 108.15, "gamma": 100.92}, "sites": [["C", "2i", 0.0015, 0.3828, 0.3086], ["C", "2i", 0.0252, 0.8049, 0.6091], ["C", "2i", 0.0742, 0.3335, 0.41], ["C", "2i", 0.1652, 0.704, 0.8095], ["C", "2i", 0.1671, 0.9746, 0.1264], ["C", "2i", 0.1925, 0.8884, 0.7273], ["C", "2i", 0.1908, 0.9243, 0.2288], ["C", "2i", 0.2492, 0.4289, 0.5346], ["C", "2i", 0.2643, 0.8413, 0.8293], ["C", "2i", 0.274, 0.1158, 0.1616], ["C", "2i", 0.3215, 0.0114, 0.3645], ["C", "2i", 0.3369, 0.393, 0.6403], ["C", "2i", 0.4052, 0.2065, 0.2977], ["C", "2i", 0.4297, 0.1518, 0.3983], ["C", "2i", 0.4834, 0.6445, 0.6637], ["H", "2i", 0.0239, 0.1517, 0.4658], ["H", "2i", 0.0776, 0.4907, 0.3247], ["H", "2i", 0.07, 0.9047, 0.0201], ["H", "2i", 0.2208, 0.6642, 0.8863], ["H", "2i", 0.2589, 0.1543, 0.081], ["H", "2i", 0.2973, 0.2914, 0.6489], ["H", "2i", 0.3365, 0.9722, 0.444], ["H", "2i", 0.3959, 0.9084, 0.9194], ["H", "2i", 0.4682, 0.7782, 0.4964], ["O", "2i", 0.2523, 0.0614, 0.6443], ["O", "2i", 0.4412, 0.1077, 0.8526], ["N", "2i", 0.3027, 0.0291, 0.7429], ["N", "2i", 0.3327, 0.566, 0.5492], ["Se", "2i", 0.4506, 0.4544, 0.2223], ["S", "2i", 0.0475, 0.7424, 0.1849], ["F", "2i", 0.0308, 0.791, 0.3313], ["F", "2i", 0.0824, 0.4181, 0.8539], ["F", "2i", 0.0518, 0.6787, 0.0351], ["F", "2i", 0.149, 0.2273, 0.8808], ["F", "2i", 0.2324, 0.6993, 0.2473]], "relaxed_in": "r²SCAN+rVV10", "starting_structure": "a measured one from the Crystallography Open Database"}, "values": {"mean_charges_e": {"C": 0.05, "H": 0.1, "O": -0.5, "N": -0.46, "Se": 0.46, "S": 3.28, "F": -0.7}, "charges_of_unlike_sites_e": {"C1": -0.02, "C2": 0.02, "C3": 0.02, "C4": 0.0, "C5": 0.01, "C6": 0.21, "C7": -0.15, "C8": 0.52, "C9": 0.0, "C10": -0.02, "C11": 0.01, "C12": -0.34, "C13": 0.02, "C14": -0.01, "C15": 0.47, "H1": 0.12, "H2": 0.1, "H3": 0.09, "H4": 0.09, "H5": 0.07, "H6": 0.16, "H7": 0.11, "H8": 0.1, "H9": 0.1, "N1": 0.37, "N2": -1.28}, "mean_basin_volumes_Å3": {"C": 10.3, "H": 5.7, "O": 16.8, "N": 11.1, "Se": 30.4, "S": 4.1, "F": 14.2}}, "ground_state": {"method": "r²SCAN+rVV10", "program": "our DFT code", "energy_above_hull_meV_per_atom": 424, "magnetic_order": "none"}, "notes_on_the_results": {"notes": ["The basins leave out 3% of the cell, where the density is under 0.001 electrons per bohr³.", "The remaining notes are on the crystal's structure and ground state.", "Its volume ends 6% smaller than in the measured structure from which it began. The calculation leaves out thermal and zero-point expansion.", "In our tests on crystals of molecules, so narrow a gap in r²SCAN+rVV10 was typically 25 to 40% narrower than HSE06's, which may itself be too narrow."]}, "run_times": {"this_property": ["Our DFT code, r²SCAN+rVV10 single point with Bader charges (70 atoms, 60 k-points): 2.1 min on 16 vCPUs (Intel Xeon)."]}}